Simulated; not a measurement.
{"step": "C2H5* → CH3* + CH2*", "face": "Ru(10-15)", "about": "Part of a network of reactions for the thermal atomic layer deposition of Ru on itself. The slab was cut from the crystal at rev-vdW-DF2's lattice (a = 2.711, c = 4.276 Å), and is 7.2 Å thick, with its lowest 50% of atoms held. It has narrow (0001) terraces, between steps of both close-packed sorts. In rev-vdW-DF2's tests of this slab with Cl, CO and an adatom, a finer k-mesh than the energies' moved an energy of adsorption by up to 0.01 eV (0.6%), a wider cell (where the site was the same) by 0.01 eV (0.6%), and more held layers by 0.13 eV (7.0%), where the percentages are of those energies' mean size.", "method": "Plane-wave PAW DFT in our DFT code. rev-vdW-DF2 made the structures and vibrations, from starts that learned potentials proposed, and r²SCAN+rVV10, optB88-vdW and RPBE are single points on those structures. optB88-vdW is close kin to rev-vdW-DF2, so their agreement shows little, and RPBE has no dispersion, so it binds large fragments too weakly. A star marks what is adsorbed. Each fragment is alone in its cell on a clean face, where a film that grows is crowded and rough. Energies are electronic, with no zero-point energy unless they say so. The slab is Ru80, with its lowest 40 atoms held, in a cell of 1.35 nm² by 25 Å, with a dipole correction. Its k-mesh is 2×2 shifted for structures and 3×3 for energies, which are extrapolated from a Gaussian smearing of 0.2 eV. Each energy had a search for lower electronic states. rev-vdW-DF2's also tested for a magnet, and the other methods have spin only where it found one. Wavenumbers are with the slab held still, so by the reduced mass the stretch of a bond to one of its atoms is too low, by up to about half where that atom is much the lighter. Reactants and products are each at their lowest found, and apart, from runs that aren't among those timed here. Atoms count as bonded within 1.22 times the sum of their covalent radii plus 0.1 Å, and hollows of different stacking aren't told apart.", "search": "The learned potential PET-MAD began 18 scans and 40 guesses with the bonds half made, and refined the lowest, which it also tried at 24 other places. Another learned potential climbed from 32 copies of the lowest tops. DFT tried 4 of the lowest paths, and a lower one may exist. Moves between sites and conformers are taken to be faster than the step. One calculator jumped between all these structures, which is the likely cause of any warning on its trajectory's energy.", "known_errors": ["Against 15 barriers of small molecules on Ru, Rh, Ir and NiAl, derived from measurements (three are those of functionals that match molecular beams, one of them RPBE), the mean absolute error was 0.41 eV (46% of the mean size) in rev-vdW-DF2, 0.50 (55%) in r²SCAN+rVV10, 0.35 (39%) in optB88-vdW and 0.16 (18%) in RPBE. On average rev-vdW-DF2 put the 7 from the gas 0.56 eV (77%) too low, the 5 splittings on the surface 0.29 eV (31%) too low and the 3 recombinations 0.28 eV (22%) too high. In rev-vdW-DF2, 29 differences between them of over 0.2 eV (0.87 on average) were 58% off, and 86% had the right sign. So rev-vdW-DF2 missed our pass mark (0.2 eV and 25%, with differences under 50% off and 85% right in sign). RPBE met it. Trends between faces are barely tested. No measured case had a halogen, a precursor or a large ligand, or was on Mo or a silicide.", "A random 162 steps were searched again on PET-MAD alone, about three times as hard and from another seed. In rev-vdW-DF2 its top was over 0.1 eV lower (about 14% of a typical barrier) in 24, and that much higher in 11. Only 10 of the lower ones were converged saddles that lead to the products, and those were at most 0.5 eV lower.", "As a test of the program alone, VASP made r²SCAN+rVV10 single points on the same structures for 1099 steps of smaller fragments without spin. Its barriers differed from our DFT code's by a mean 0.004 eV (0.6% of their mean size), and by at most 0.03."], "outcome": "The top is a saddle that was converged on DFT's forces, with a negative curvature along its mode. DFT relaxations from its two sides gave the structures before and after it. Those could stop at 0.05 eV/Å, so either may be a shelf and no true minimum.", "top_above_the_reactants_eV": {"rev-vdW-DF2": 1.01, "r²SCAN+rVV10": 1.08, "optB88-vdW": 0.98, "RPBE": 1.03, "range": "0.10 eV, 10% of their mean size (0.10 eV without RPBE)"}, "reaction_energy_eV": {"rev-vdW-DF2": -0.28, "r²SCAN+rVV10": -0.36, "optB88-vdW": -0.21, "RPBE": -0.18, "range": "0.18 eV, 70% of their mean size (0.15 eV without RPBE)", "signs": "agree"}, "rates": {"about": "By transition-state theory, at kT/h over the highest in free energy of the top and the two sides, with no tunnelling, diffusion or count of equivalent paths. Where two fragments meet, a constant is per site, and is to be multiplied by both coverages. The adsorbate's atoms vibrate harmonically on a rigid slab, with imaginary modes and those under 50 cm⁻¹ raised to that, which understates the entropy of what is loosely bound.", "°C": [200, 300, 400], "forward": {"rev-vdW-DF2_zero_point_change_to_the_top_eV": -0.09, "rev-vdW-DF2_prefactor_over_the_top_at_300_°C_per_s": "2.4e+13", "log10_rate_constant_per_s": {"rev-vdW-DF2": [3.5, 5.3, 6.6], "r²SCAN+rVV10": [2.7, 4.7, 6.1], "optB88-vdW": [3.8, 5.6, 6.8], "RPBE": [3.3, 5.1, 6.5], "range": [1.1, 0.9, 0.7], "range_without_RPBE": [1.1, 0.9, 0.7]}}, "backward": {"rev-vdW-DF2_zero_point_change_to_the_top_eV": 0.05, "rev-vdW-DF2_prefactor_over_the_top_at_300_°C_per_s": "2.1e+13", "log10_rate_constant_per_s": {"rev-vdW-DF2": [-1.0, 1.5, 3.3], "r²SCAN+rVV10": [-2.6, 0.2, 2.2], "optB88-vdW": [0.1, 2.4, 4.1], "RPBE": [-0.2, 2.2, 3.9], "range": [2.7, 2.2, 1.9], "range_without_RPBE": [2.7, 2.2, 1.9]}}}, "in_rev-vdW-DF2": {"apart": {"C2H5*": "C to 2 Ru; C to 1 Ru; H to 1 Ru", "CH2*": "C to 3 Ru; H to 1 Ru", "CH3*": "C to 2 Ru; H to 1 Ru"}, "along_the_path": {"before": {"eV_against_the_top_on_the_structures_mesh": -1.01, "parting_C1–C4_Å": 1.5, "bonded": "C to 2 Ru; C to 1 Ru; H to 1 Ru"}, "top": {"eV_against_the_top_on_the_structures_mesh": 0.0, "parting_C1–C4_Å": 2.04, "bonded": "C to 2 Ru; C to 1 Ru"}, "after": {"eV_against_the_top_on_the_structures_mesh": -0.95, "parting_C1–C4_Å": 2.94, "bonded": "C to 2 Ru (×2); H to 1 Ru"}}, "at_the_top": {"bonds_to_the_slab_Å": {"C1–Ru(s)": [2.08, 2.2], "C4–Ru(s)": [2.19]}, "own_bonds_Å": {"C1–H2": 1.1, "C1–H3": 1.1, "C4–H5": 1.15, "C4–H6": 1.09, "C4–H7": 1.09}, "bader_charge_e": -0.35, "bader_charges_e": {"C1": -0.33, "H2": 0.04, "H3": 0.05, "C4": -0.19, "H5": -0.02, "H6": 0.05, "H7": 0.05}, "work_function_eV": {"clean": 4.87, "with_it": 4.58}, "d_band_centre_of_the_bonded_atoms_when_clean_eV": -1.32, "largest_move_of_a_slab_atom_Å": 0.1, "wavenumbers_cm-1": "530i 73 95 118 202 340 447 567 654 757 882 960 1148 1276 1299 1370 2394 2949 3003 3033 3087", "structure_Å": "C1 0.00 0.00 1.51; H2 0.73 -0.11 2.33; H3 -1.01 -0.31 1.81; C4 -0.48 1.94 1.93; H5 -0.19 3.00 1.62; H6 -0.03 1.83 2.92; H7 -1.57 1.89 1.97; Ru(s) 0.67 -1.13 -0.10; Ru(s) 0.34 1.50 -0.05"}}, "run_times": ["a search for a fragment's poses with the learned potential PET-MAD (87 atoms): 166 s on 16 vCPUs (AMD EPYC).", "a search for a step's saddles with the learned potential PET-MAD (87 atoms): 1,252 s on 16 vCPUs (Intel Xeon).", "rev-vdW-DF2 search for a saddle and its ends in our DFT code, with the learned potential PET-MAD choosing the steps, 2 runs (87 atoms): 607 to 1,416 s each on 16 vCPUs (AMD EPYC).", "rev-vdW-DF2 relaxation of a slab in our DFT code (80 atoms): 45 s on 16 vCPUs (AMD EPYC).", "rev-vdW-DF2 single point on a slab in our DFT code, with a search for lower electronic states, 3 runs (80 to 87 atoms): 31 to 933 s each on 16 vCPUs (AMD EPYC, Intel Xeon).", "r²SCAN+rVV10 single point on a slab in our DFT code, with a search for lower electronic states, 2 runs (80 to 87 atoms): 170 to 588 s each on 16 vCPUs (AMD EPYC).", "optB88-vdW single point on a slab in our DFT code, with a search for lower electronic states, 2 runs (80 to 87 atoms): 45 to 98 s each on 16 vCPUs (AMD EPYC, Intel Xeon).", "RPBE single point on a slab in our DFT code, with a search for lower electronic states, 2 runs (80 to 87 atoms): 39 to 68 s each on 16 vCPUs (AMD EPYC).", "searches for saddles and their ends with a learned potential, and not DFT (87 atoms): 17 s on one shared H100.", "rev-vdW-DF2 force constants of an adsorbate by finite differences in our DFT code, 2 runs (87 atoms): 344 to 577 s each on 16 vCPUs (AMD EPYC)."]}